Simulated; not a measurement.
{"formula": "Ti4NbC4", "space_group": "I4/m", "property": "Raman spectrum", "method": {"name": "harmonic modes at Γ, from force constants by perturbation theory in r²SCAN", "program": "The DFT code, with our own scripts for the modes and their symmetries", "known_error": "In our tests on 8 metals, half of 23 measured Raman lines were met within 2.1%, but three were 13 to 15% off."}, "notes": ["Only a few kinds of bond are examined in naming a mode's motion, so it may also stretch others.", "The lines' areas aren't calculated.", "The k-points can move a metal's low modes far: in our tests a denser mesh raised one by half in one metal, and made a large imaginary one real in another."], "caution": "Some of these results are doubtful; see the notes after them.", "values": {"lines_allowed_by_symmetry": 10, "strongest_line_cm-1": null, "strongest_line_percent_of_area": null, "strongest_line_efficiency_1e-9_per_cm_per_sr": null, "total_efficiency_1e-9_per_cm_per_sr": null, "lines": [{"frequency_cm-1": 288, "symmetry": "Ag", "kinetic_energy_and_motion": "Ti 98%"}, {"frequency_cm-1": 302, "symmetry": "Eg", "kinetic_energy_and_motion": "Ti 96%"}, {"frequency_cm-1": 312, "symmetry": "Bg", "kinetic_energy_and_motion": "Ti 98%"}, {"frequency_cm-1": 347, "symmetry": "Ag", "kinetic_energy_and_motion": "Ti 99%"}, {"frequency_cm-1": 355, "symmetry": "Bg", "kinetic_energy_and_motion": "Ti 100%"}, {"frequency_cm-1": 570, "symmetry": "Bg", "kinetic_energy_and_motion": "C 100%"}, {"frequency_cm-1": 582, "symmetry": "Eg", "kinetic_energy_and_motion": "C 96%; stretches Ti–C"}, {"frequency_cm-1": 603, "symmetry": "Ag", "kinetic_energy_and_motion": "C 99%; stretches Ti–C"}, {"frequency_cm-1": 646, "symmetry": "Ag", "kinetic_energy_and_motion": "C 98%; stretches Ti–C"}, {"frequency_cm-1": 673, "symmetry": "Bg", "kinetic_energy_and_motion": "C 98%; stretches Ti–C"}], "optical_modes_by_where_symmetry_allows_them": {"Raman": "4Ag + 4Bg + 2Eg", "infrared": "2Au + 4Eu", "neither Raman nor infrared": "2Bu"}}, "structure": {"cell": {"a": 6.932, "c": 4.303}, "sites": [["Ti", "8h", 0.1848, 0.3889, 0], ["Nb", "2a", 0, 0, 0], ["C", "8h", 0.099, 0.7005, 0]], "relaxed_in": "r²SCAN", "starting_structure": "a calculated one from the Alexandria database"}, "ground_state": {"method": "r²SCAN", "program": "dft", "energy_above_hull_meV_per_atom": 41, "magnetic_order": "none"}, "notes_on_the_results": {"notes": ["In r²SCAN the crystal has no gap, so any laser would be in resonance.", "A separate calculation of its harmonic spectrum, by frozen waves, found no imaginary mode at its own wavevectors."]}, "run_times": {"this_property": ["r²SCAN DFPT Γ-point phonons with their ground state (9 atoms, 864 k-points): 6.5 min on 16 vCPUs (AMD EPYC)."]}}